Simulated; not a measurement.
{"formula": "SrCaCr2O8", "space_group": "I-4m2", "property": "spin–orbit splittings at the band edges", "method": {"name": "r²SCAN with spin–orbit coupling", "program": "dft", "known_error": "In our tests on 11 semiconductors with no atom heavier than tellurium, r²SCAN's split-off energies were typically 5% under the measured ones (in Carrier and Wei, arXiv:cond-mat/0403409), while its gaps are usually too narrow, and its spin splittings have had only one test against measurement (Sakano et al., arXiv:1205.3005)."}, "notes": ["The bands, and so the gap, were made self-consistent with spin–orbit coupling, with no atom moved.", "The remaining notes are on the crystal's structure and ground state.", "In a chromate or an alkali metal's vanadate, the gap in r²SCAN can be too wide, as four were by 15 to 23% in our tests."], "structure": {"cell": {"a": 7.393, "c": 6.391}, "sites": [["Sr", "2a", 0, 0, 0], ["Ca", "2c", 0, 0.5, 0.25], ["Cr", "2b", 0, 0, 0.5], ["Cr", "2d", 0, 0.5, 0.75], ["O", "8i", 0.1786, 0, 0.653], ["O", "8i", 0.3262, 0, 0.0911]], "relaxed_in": "r²SCAN", "starting_structure": "a calculated one from the Alexandria database"}, "values": {"r²SCAN_gap_without_the_coupling_eV": 2.68, "r²SCAN_gap_with_the_coupling_eV": 2.68, "valence_top_at": "Γ", "conduction_bottom_at": "Γ", "valence_spin_splitting_meV": 0, "valence_spin_splitting_coefficient_α_eV_Å": "under 0.05", "conduction_spin_splitting_meV": 0, "conduction_spin_splitting_coefficient_α_eV_Å": "under 0.05"}, "ground_state": {"method": "r²SCAN", "program": "dft", "energy_above_hull_meV_per_atom": 16, "magnetic_order": "none"}, "notes_on_the_results": {"notes": ["Without the coupling, neither edge is a threefold level that lies clear of the other bands, so no split-off energy is given.", "Spins at the valence edge: the band's two branches lie within 1 meV of each other. Near Γ they have no splitting that is linear in k, or one with a coefficient under 0.05 eV Å.", "Spins at the conduction edge: the band's two branches lie within 1 meV of each other. Near Γ they have no splitting that is linear in k, or one with a coefficient under 0.05 eV Å."]}, "run_times": {"this_property": ["r²SCAN+SOC single point with band energies (12 atoms, 45 k-points, with a search for the band edges over many further k-points): 40 s on 16 vCPUs (AMD EPYC)."]}}